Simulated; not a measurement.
{"formula": "Rb2VCl4F", "space_group": "P4/mmm", "property": "electric field gradients and quadrupole couplings", "method": {"name": "r²SCAN+U+rVV10 (U = 1 eV on V)", "program": "dft", "known_error": "In our tests on 74 crystals, none a known magnet or with a U, 83 quadrupole couplings lay typically 10% from the measured ones, but small ones can be far off, and in four salts with nearly degenerate d orbitals Fe's Mössbauer splittings were mostly 1.6 to 3 times too large."}, "notes": ["The gradients are for atoms at rest. Vzz is the tensor's principal value of largest size. A coupling is the size of eQVzz/h, for the isotope's tabulated quadrupole moment Q (Stone, IAEA, INDC(NDS)-0833, 2021).", "The remaining notes are on the crystal's structure and ground state.", "In our tests on five chlorides and bromides, the gap in r²SCAN with a U was up to 1.5 eV too narrow. We have tested no fluoride, whose gap may be several eV too narrow.", "r²SCAN+U+rVV10 can choose the wrong magnetic order, or give one to a crystal that really has none."], "caution": "The crystal's structure or ground state is in some doubt; see the notes after the results.", "values": {"sites": {"Rb": {"Vzz_1e21_V_per_m2": -1.44, "asymmetry": 0.39, "isotope": "87Rb", "quadrupole_coupling_size_MHz": 4.64, "highest_NQR_line_MHz": 2.38}, "V": {"Vzz_1e21_V_per_m2": -8.2, "asymmetry": 0.46, "isotope": "51V", "quadrupole_coupling_size_MHz": 10.3, "highest_NQR_line_MHz": 2.16}, "Cl": {"Vzz_1e21_V_per_m2": 8.39, "asymmetry": 0.13, "Vzz_axis": "at right angles to c (towards a neighbouring V)", "isotope": "35Cl", "quadrupole_coupling_size_MHz": 16.6, "highest_NQR_line_MHz": 8.31}, "F": {"Vzz_1e21_V_per_m2": 11.4, "asymmetry": 0.43}}}, "structure": {"cell": {"a": 7.422, "c": 3.971}, "sites": [["Rb", "2e", 0, 0.5, 0.5], ["V", "1a", 0, 0, 0], ["Cl", "4j", 0.2276, 0.2276, 0], ["F", "1b", 0, 0, 0.5]], "relaxed_in": "r²SCAN+U+rVV10 (U = 1 eV on V)", "starting_structure": "a calculated one, made by putting other elements into a structure from the Materials Project or the Crystallography Open Database and relaxing it with the learned potential PET-OMat"}, "ground_state": {"method": "r²SCAN+U+rVV10", "program": "dft", "energy_above_hull_meV_per_atom": 1, "magnetic_order": "antiferromagnetic"}, "notes_on_the_results": {"notes": ["Among the atoms of Cl, Vzz lies along 2 different directions.", "By Löwdin's projections, Cl's p orbital along the axis of Vzz holds 1.77 electrons, and the two across it 1.93 each on average. These counts move charge from anions to cations, so they compare only between sites with like neighbours, and to about 0.03 electron. In our tests an imbalance of under 0.2 electron followed the gradient poorly.", "The gradients are those of the magnetic state, whose order, uneven filling of the orbitals or slight distortion can give a site a gradient or an asymmetry that the structure's symmetry forbids. Where it makes a site's atoms differ, the largest is given. Vzz runs from −1.44 to −1.30 at Rb. An NQR line leaves out the hyperfine field of that order, which would split it.", "The remaining notes are on the crystal's structure and ground state.", "The electrons with a U may settle in several states, and this is the lowest that a search found in this cell."]}, "run_times": {"this_property": ["r²SCAN+U+rVV10 single point with electric field gradients (16 atoms, 96 k-points, spin-polarised): 26 s on 16 vCPUs (Intel Xeon).", "r²SCAN+U+rVV10 single point (16 atoms, 96 k-points, spin-polarised): 59 s on 16 vCPUs (Intel Xeon).", "Together these used 23 vCPU-minutes."]}}